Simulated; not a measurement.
{"material": "ZrO2 with Y on 6.25% of the cation sites, Ti on 3.12% of the cation sites and compensating vacancies on 1.56% of the O sites, stress-free", "series": ["Fluorite oxides with 2 Y on cation sites, 1 Ti on cation sites and 1 anion vacancy, in a cell of 32 formula units, stress-free: the host changes", "ZrO2 with 2 X on cation sites, 1 Ti on cation sites and 1 anion vacancy, in a cell of 32 formula units, stress-free: the element X changes", "ZrO2 with 2 Y on cation sites, 1 X on cation sites and 1 anion vacancy, in a cell of 32 formula units, stress-free: the element X changes", "ZrO2 with 2n Y on cation sites, n Ti on cation sites and n anion vacancies, in a cell of 32 formula units, stress-free: the number n changes"], "method": "Plane-wave PAW DFT in our DFT code, with static nuclei, in a neutral periodic cell of 32 formula units, Zr29Y2TiO63. Structures were searched with the learned potential PET-MAD, which also proposed the steps, and relaxed on r²SCAN+rVV10's forces at the k-point (¼, ¼, ¼). Values in r²SCAN, PBEsol and LDA are each relaxed again in that functional, on its own lattice, and HSE06's are single points on the r²SCAN+rVV10 structures. Energies, gaps and charges are taken on four k-points that include Γ, after a search for lower electronic states, which also tries spin in the main method, and in the others if the gap is narrow. A gap is between the last filled and the first empty level there, a defect's included. The smooth cutoff is centred at 570 eV, or 510 eV in HSE06. The cell's edges are free and its angles held, but for the monoclinic phase's own. The polar phase's long axis is a, its polar and spacer layers alternate along b, and its polar axis is c. Space groups are those of the pure oxides. Each phase was tested for a plateau by relaxing its atoms further, towards 0.001 eV/Å, and then its cell if they moved, and any fall of over 0.5 meV per formula unit was kept. The cations are in one fixed quasi-random arrangement. Coordinations are Hoppe's effective ones, with their weighted bond lengths. PET-MAD tried each compensating vacancy or guest anion on each site in turn, separately in each stress-free phase. The search for the tetragonal phase leans against forms in which Hf and Zr lose their eighth bond, and of two searches for a sevenfold phase, one that keeps it whole is preferred to one that half collapses. Two cells' levels are lined up by the mean electrostatic potential at their O atoms. There is no vibrational, surface or interface energy.", "known_errors": ["The checks against measurements give mean differences, for r²SCAN+rVV10 unless another method is named. Our marks were set beforehand. A value's is in brackets, and changes between compositions or stresses have to be within 50% of their size, with 80% going the right way.", "The polar phase's lattice constants, against measured ones of HfO2 with Ce, Y or Zr and of ZrO2: 0.6% off on 16 values (mark 1%). This met our marks.", "The HSE06 gap, against a film of Hf0.5Zr0.5O2: 6% too high on 1 value (mark 10%). This met our marks.", "The tetragonal phase's energy over the monoclinic's at 0 K, against the heats of that change in hot HfO2 and ZrO2: 28% too high on 2 values (mark 30%); the change is 98% off. This missed our marks.", "Whether the dopants with which one lab found a high remanent polarisation (Y, La, Sr, Ba, Nd, Sm and Er) favour polar over monoclinic HfO2, at 6.25%, more than those with a low one (Al, Ga, In, Mg, Co and Ni): 42 of 42 pairs go the right way. This met our marks. The order within either group wasn't tested.", "Which way HfO2's phases move with more Y, Sr, Ba, Mg or Ce, against experiment: 5 of 6 go the right way. This met our marks. The wrong one is Mg's.", "Other dopants weren't checked, nor the effects of vacancies or strain.", "VASP's r²SCAN+rVV10 differs by 6% on 23 energies (of 36 meV per formula unit on average).", "In undoped crystals, on 33 energies (of 47 meV per formula unit on average), the differences from the RPA are 6% for r²SCAN+rVV10, 33% for r²SCAN, 13% for PBEsol, 35% for LDA and 50% for HSE06.", "A doped cell's stress-free phases are searched twice, the second time harder. So a lower form may remain.", "Another quasi-random arrangement of the dopants changed 84 energies between phases by 24% on average, and 28 meV per formula unit at most."], "energy_over_the_polar_phase_meV_per_formula_unit": {"monoclinic (P2₁/c)": {"r²SCAN+rVV10": -32.0, "r²SCAN": -47.4, "PBEsol": -48.8, "LDA": -35.5, "HSE06": -60.4, "methods_agree_on_the_sign": "yes"}, "antipolar orthorhombic (Pbca)": {"r²SCAN+rVV10": -13.3, "r²SCAN": -9.1, "PBEsol": -7.7, "LDA": -8.3, "HSE06": -5.4, "methods_agree_on_the_sign": "yes"}, "tetragonal (P4₂/nmc)": {"r²SCAN+rVV10": -15.3, "r²SCAN": -8.8, "PBEsol": -13.0, "LDA": -31.3, "HSE06": -7.5, "methods_agree_on_the_sign": "yes"}}, "lowest_of_these": {"r²SCAN+rVV10": "monoclinic", "r²SCAN": "monoclinic", "PBEsol": "monoclinic", "LDA": "monoclinic", "HSE06": "monoclinic"}, "r²SCAN+rVV10_over_the_polar_phase_in_two_other_quasi_random_arrangements_searched_once_meV_per_formula_unit": [{"monoclinic": -21.4, "antipolar": -10.1, "tetragonal": -10.5}, {"monoclinic": -26.6, "antipolar": -7.2, "tetragonal": -12.5}], "changes": {"from": "ZrO2, stress-free", "the monoclinic (P2₁/c) phase's energy over the polar phase's, in meV per formula unit": {"r²SCAN+rVV10": 2.2, "r²SCAN": 3.0, "PBEsol": 3.9, "LDA": 4.0, "HSE06": 2.3, "methods_agree_on_the_sign": "yes"}, "the antipolar orthorhombic (Pbca) phase's energy over the polar phase's, in meV per formula unit": {"r²SCAN+rVV10": 0.5, "r²SCAN": 0.9, "PBEsol": 3.5, "LDA": 4.9, "HSE06": 2.0, "methods_agree_on_the_sign": "too close to tell"}, "the tetragonal (P4₂/nmc) phase's energy over the polar phase's, in meV per formula unit": {"r²SCAN+rVV10": -42.1, "r²SCAN": -39.2, "PBEsol": -39.0, "LDA": -41.4, "HSE06": -39.2, "methods_agree_on_the_sign": "yes"}, "the polar phase's gap, in eV": {"r²SCAN+rVV10": -1.28, "r²SCAN": -1.29, "PBEsol": -1.12, "LDA": -1.13, "HSE06": -1.14, "methods_agree_on_the_sign": "yes"}, "the polar phase's last filled and first empty levels, in eV": {"HSE06": [0.03, -1.11]}}, "phases": {"polar orthorhombic (Pca2₁)": {"search": "PET-MAD relaxed 91 starts, of which 91 kept this phase, and r²SCAN+rVV10 refined 18.", "r²SCAN+rVV10": {"a_b_c_A": [5.265, 5.081, 5.106], "volume_per_cation_site_A3": 34.15, "by_element": {"Y": {"coordination": 6.8, "bond_A": 2.272, "bader_charge_e": 2.25}, "Zr": {"coordination": 6.7, "bond_A": 2.144, "bader_charge_e": 2.69}, "Ti": {"coordination": 5.6, "bond_A": 1.986, "bader_charge_e": 2.32}, "O": {"coordination": 3.4, "bond_A": 2.142, "bader_charge_e": -1.34}}, "mean_anion_shifts_from_fluorite_A": {"tetragonal_along_a": 0.334, "polar_along_c": 0.264, "antipolar_along_c": 0.256}, "rms_shift_from_the_pure_phase_A": 0.11}, "r²SCAN": {"a_b_c_A": [5.281, 5.092, 5.12]}, "PBEsol": {"a_b_c_A": [5.251, 5.07, 5.094]}, "LDA": {"a_b_c_A": [5.206, 5.035, 5.055]}, "gap_eV": {"r²SCAN+rVV10": 3.12, "r²SCAN": 3.11, "PBEsol": 2.75, "LDA": 2.77, "HSE06": 4.38}, "lowest_sites_found": [{"what": "anion vacancy", "bonded_sites": ["Ti", "Zr", "Zr"], "nearest_dopant_A": 2.0}]}, "monoclinic (P2₁/c)": {"search": "PET-MAD relaxed 91 starts, of which 91 kept this phase, and r²SCAN+rVV10 refined 18.", "r²SCAN+rVV10": {"a_b_c_A": [5.304, 5.158, 5.227], "angles_deg": [90.0, 90.0, 99.2], "volume_per_cation_site_A3": 35.29, "by_element": {"Y": {"coordination": 6.7, "bond_A": 2.26, "bader_charge_e": 2.24}, "Zr": {"coordination": 6.6, "bond_A": 2.14, "bader_charge_e": 2.68}, "Ti": {"coordination": 5.3, "bond_A": 1.966, "bader_charge_e": 2.31}, "O": {"coordination": 3.4, "bond_A": 2.139, "bader_charge_e": -1.34}}}, "r²SCAN": {"a_b_c_A": [5.335, 5.179, 5.226], "angles_deg": [90.0, 90.0, 99.4]}, "PBEsol": {"a_b_c_A": [5.301, 5.153, 5.211], "angles_deg": [90.0, 90.0, 99.6]}, "LDA": {"a_b_c_A": [5.247, 5.111, 5.179], "angles_deg": [90.0, 90.0, 99.5]}, "gap_eV": {"r²SCAN+rVV10": 3.14, "r²SCAN": 3.13, "PBEsol": 2.76, "LDA": 2.77, "HSE06": 4.37}, "last_filled_and_first_empty_levels'_shifts_from_the_polar_phase_eV": {"HSE06": [0.0, -0.01]}, "lowest_sites_found": [{"what": "anion vacancy", "bonded_sites": ["Ti", "Zr", "Zr"], "nearest_dopant_A": 2.1}]}, "antipolar orthorhombic (Pbca)": {"search": "PET-MAD relaxed 91 starts, of which 91 kept this phase, and r²SCAN+rVV10 refined 18.", "r²SCAN+rVV10": {"a_b_c_A": [5.266, 5.057, 5.084], "volume_per_cation_site_A3": 33.85, "by_element": {"Y": {"coordination": 6.8, "bond_A": 2.272, "bader_charge_e": 2.25}, "Zr": {"coordination": 6.7, "bond_A": 2.144, "bader_charge_e": 2.69}, "Ti": {"coordination": 5.5, "bond_A": 1.966, "bader_charge_e": 2.35}, "O": {"coordination": 3.4, "bond_A": 2.14, "bader_charge_e": -1.34}}}, "r²SCAN": {"a_b_c_A": [5.276, 5.071, 5.1]}, "PBEsol": {"a_b_c_A": [5.254, 5.047, 5.073]}, "LDA": {"a_b_c_A": [5.215, 5.01, 5.031]}, "gap_eV": {"r²SCAN+rVV10": 3.64, "r²SCAN": 3.65, "PBEsol": 3.24, "LDA": 3.24, "HSE06": 4.87}, "last_filled_and_first_empty_levels'_shifts_from_the_polar_phase_eV": {"HSE06": [-0.17, 0.33]}, "lowest_sites_found": [{"what": "anion vacancy", "bonded_sites": ["Ti", "Zr", "Zr", "Zr"], "nearest_dopant_A": 2.2}]}, "tetragonal (P4₂/nmc)": {"search": "PET-MAD relaxed 91 starts, of which 91 kept this phase, and r²SCAN+rVV10 refined 18.", "r²SCAN+rVV10": {"a_b_c_A": [5.099, 5.171, 5.099], "volume_per_cation_site_A3": 33.61, "by_element": {"Y": {"coordination": 7.8, "bond_A": 2.318, "bader_charge_e": 2.27}, "Zr": {"coordination": 6.7, "bond_A": 2.156, "bader_charge_e": 2.69}, "Ti": {"coordination": 4.2, "bond_A": 1.883, "bader_charge_e": 2.32}, "O": {"coordination": 3.4, "bond_A": 2.153, "bader_charge_e": -1.35}}, "rms_shift_from_the_pure_phase_A": 0.16, "share_of_Hf_and_Zr_with_eight_bonds_of_those_that_vacancies_allow": 0.99}, "r²SCAN": {"a_b_c_A": [5.109, 5.196, 5.109]}, "PBEsol": {"a_b_c_A": [5.086, 5.15, 5.086]}, "LDA": {"a_b_c_A": [5.048, 5.09, 5.048]}, "gap_eV": {"r²SCAN+rVV10": 4.04, "r²SCAN": 4.05, "PBEsol": 3.6, "LDA": 3.55, "HSE06": 5.31}, "last_filled_and_first_empty_levels'_shifts_from_the_polar_phase_eV": {"HSE06": [-0.15, 0.79]}, "lowest_sites_found": [{"what": "anion vacancy", "bonded_sites": ["Zr", "Zr", "Zr", "Zr"], "nearest_dopant_A": 4.0}]}, "non-polar orthorhombic (Pbcn)": {"search": "PET-MAD relaxed 155 starts, of which 17 kept this phase, and r²SCAN+rVV10 refined 4.", "not_found": "In r²SCAN+rVV10 it relaxed to a structure nearer to the tetragonal phase. It ended 0.17 Å rms from the pure tetragonal phase, with 0 atoms over 0.7 Å from its sites, and 12% of the way to the polar phase. That end lies at -4.3 meV per formula unit from the polar phase."}}, "r²SCAN+rVV10_structure_of_the_polar_phase": {"cell_A": [[10.53, 0.0, 0.0], [0.0, 10.162, 0.0], [0.0, 0.0, 10.213]], "fractional_positions": {"Y": "0.0124 0.0051 0.0012; 0.5075 0.5034 0.5003", "Zr": "0.0169 0.0090 0.4974; 0.9893 0.2459 0.2484; 0.9855 0.2414 0.7473; 0.0194 0.5072 0.0014; 0.0138 0.5073 0.5014; 0.9791 0.7464 0.2490; 0.9829 0.7408 0.7499; 0.2367 0.0109 0.2504; 0.2335 0.0080 0.7447; 0.2593 0.2336 0.9838; 0.2662 0.2441 0.4941; 0.2362 0.5097 0.7475; 0.2663 0.7417 0.9989; 0.2649 0.7470 0.5056; 0.5172 0.0061 0.0037; 0.5159 0.0025 0.5032; 0.5026 0.2335 0.2576; 0.4876 0.2389 0.7513; 0.5130 0.5066 0.9986; 0.4824 0.7387 0.2493; 0.4868 0.7408 0.7509; 0.7403 0.0066 0.2518; 0.7359 0.0077 0.7516; 0.7683 0.2437 0.0014; 0.7689 0.2408 0.5009; 0.7316 0.5103 0.2487; 0.7341 0.5074 0.7494; 0.7659 0.7364 0.9948; 0.7630 0.7390 0.5004", "Ti": "0.2167 0.5394 0.2650", "O": "0.1418 0.1510 0.1263; 0.1203 0.1480 0.3737; 0.1340 0.1442 0.6210; 0.1220 0.1468 0.8671; 0.1002 0.4105 0.1797; 0.1825 0.4193 0.4210; 0.0710 0.4077 0.6751; 0.1849 0.4073 0.9247; 0.1316 0.6511 0.1324; 0.1126 0.6478 0.3747; 0.1330 0.6439 0.6253; 0.1162 0.6398 0.8775; 0.0703 0.9118 0.1952; 0.1874 0.9145 0.4328; 0.0679 0.9073 0.6756; 0.1880 0.9023 0.9203; 0.3855 0.1350 0.1257; 0.3717 0.0991 0.3757; 0.3851 0.1115 0.6229; 0.3670 0.0997 0.8740; 0.4140 0.3410 0.3959; 0.3239 0.3478 0.6662; 0.4267 0.3401 0.9294; 0.3725 0.5922 0.1318; 0.3508 0.6158 0.3708; 0.3786 0.6139 0.6308; 0.3670 0.6067 0.8771; 0.3215 0.8473 0.1730; 0.4368 0.8359 0.4309; 0.3229 0.8466 0.6772; 0.4379 0.8369 0.9339; 0.6426 0.1397 0.1279; 0.6207 0.1370 0.3802; 0.6370 0.1430 0.6276; 0.6136 0.1429 0.8798; 0.5631 0.4027 0.1719; 0.6812 0.3953 0.4143; 0.5726 0.4027 0.6870; 0.6828 0.4088 0.9311; 0.6281 0.6425 0.1233; 0.6177 0.6462 0.3708; 0.6352 0.6449 0.6283; 0.6173 0.6418 0.8752; 0.5654 0.9122 0.1849; 0.6862 0.9089 0.4321; 0.5670 0.9102 0.6822; 0.6825 0.9094 0.9317; 0.8840 0.1153 0.1324; 0.8707 0.1081 0.3764; 0.8868 0.1046 0.6255; 0.8611 0.1141 0.8721; 0.8300 0.3523 0.1750; 0.9365 0.3410 0.4275; 0.8222 0.3432 0.6743; 0.9389 0.3400 0.9305; 0.8838 0.6074 0.1240; 0.8645 0.6044 0.3746; 0.8836 0.6064 0.6248; 0.8673 0.5974 0.8745; 0.8177 0.8429 0.1727; 0.9323 0.8402 0.4292; 0.8165 0.8405 0.6795; 0.9275 0.8290 0.9230"}}, "run_times": ["one phase's search with PET-MAD, and its r²SCAN+rVV10 relaxations in our DFT code, 20 runs (95 atoms): 377 to 2,704 s each on 8 vCPUs (AMD EPYC, Intel Xeon).", "tighter r²SCAN+rVV10 relaxations of the phases in our DFT code, 12 runs (95 atoms): 47 to 261 s each on 8 vCPUs (AMD EPYC, Intel Xeon).", "r²SCAN+rVV10 single points in our DFT code, with a search for lower electronic states and Bader charges (95 atoms): 2,110 s on 8 vCPUs (Intel Xeon).", "the phases, bands and saddle relaxed again in r²SCAN, in our DFT code, with steps from PET-MAD (95 atoms): 1,205 s on 8 vCPUs (AMD EPYC).", "tighter r²SCAN relaxations of the phases in our DFT code (95 atoms): 281 s on 8 vCPUs (Intel Xeon).", "r²SCAN single points in our DFT code, with a search for lower electronic states (95 atoms): 837 s on 8 vCPUs (Intel Xeon).", "the phases, bands and saddle relaxed again in PBEsol, in our DFT code, with steps from PET-MAD (95 atoms): 1,258 s on 8 vCPUs (Intel Xeon).", "tighter PBEsol relaxations of the phases in our DFT code (95 atoms): 581 s on 8 vCPUs (Intel Xeon).", "PBEsol single points in our DFT code, with a search for lower electronic states (95 atoms): 256 s on 8 vCPUs (Intel Xeon).", "the phases, bands and saddle relaxed again in LDA, in our DFT code, with steps from PET-MAD (95 atoms): 3,625 s on 8 vCPUs (Intel Xeon).", "tighter LDA relaxations of the phases in our DFT code (95 atoms): 209 s on 8 vCPUs (Intel Xeon).", "LDA single points in our DFT code, with a search for lower electronic states (95 atoms): 464 s on 8 vCPUs (Intel Xeon).", "HSE06 single points in our DFT code, with a search for lower electronic states (95 atoms): 4,619 s on 16 vCPUs (Intel Xeon).", "r²SCAN+rVV10 single points in our DFT code, with a search for lower electronic states, 2 runs (95 atoms): 165 to 274 s each on 8 vCPUs (AMD EPYC, Intel Xeon)."]}